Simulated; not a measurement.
{"formula": "Yb2Cd(BO3)2", "space_group": "C2/m", "property": "electric field gradients and quadrupole couplings", "method": {"name": "r²SCAN", "program": "dft", "known_error": "In our tests on 74 crystals, 83 quadrupole couplings of various elements lay typically 10% from the measured ones, and within 25% four times in five, though small ones can be far off."}, "notes": ["The gradients are for atoms at rest. Vzz is the tensor's principal value of largest size. A coupling is the size of eQVzz/h, for the isotope's tabulated quadrupole moment Q (Stone, IAEA, INDC(NDS)-0833, 2021). A site's number counts its element's sites in the structure's order.", "Spin–orbit coupling is left out, which can move the gradients at and beside Yb. In our tests it moved some heavy elements' by next to nothing, and Bi's in Bi₂Se₃ by over half.", "The remaining notes are on the crystal's structure and ground state.", "r²SCAN binds trivalent Yb too weakly, by about 0.6 eV for each Yb atom beyond its usual error, and divalent YbCl₂ by 0.4, in our tests against measurement."], "caution": "Some of these results are doubtful; see the notes after them.", "structure": {"cell": {"a": 9.01, "b": 5.136, "c": 6.191, "beta": 118.35}, "sites": [["Yb", "4i", 0.2054, 0, 0.6864], ["Cd", "2a", 0, 0, 0], ["B", "4i", 0.4632, 0, 0.2553], ["O", "4i", 0.2918, 0, 0.1299], ["O", "8j", 0.0564, 0.2702, 0.3195]], "relaxed_in": "r²SCAN", "starting_structure": "a calculated one from the Open Quantum Materials Database"}, "values": {"sites": {"Yb": {"Vzz_1e21_V_per_m2": null}, "Cd": {"Vzz_1e21_V_per_m2": -8.55, "asymmetry": 0.65}, "B": {"Vzz_1e21_V_per_m2": 2.64, "asymmetry": 0.14, "Vzz_axis": "along c", "isotope": "11B", "quadrupole_coupling_size_MHz": 2.59, "highest_NQR_line_MHz": 1.3}, "O1": {"Vzz_1e21_V_per_m2": -6.91, "asymmetry": 0.75, "isotope": "17O", "quadrupole_coupling_size_MHz": 4.28, "highest_NQR_line_MHz": 1.18}, "O2": {"Vzz_1e21_V_per_m2": -5.44, "asymmetry": 0.52, "isotope": "17O", "quadrupole_coupling_size_MHz": 3.37, "highest_NQR_line_MHz": 0.965}}}, "ground_state": {"method": "r²SCAN", "program": "dft", "energy_above_hull_meV_per_atom": 240, "magnetic_order": "none"}, "notes_on_the_results": {"notes": ["In 10²¹ V/m², Vzz comes out as +6.38 (asymmetry 0.76) at Yb. That isn't given as a value, since the f shell may be partly filled, and this calculation can't be relied on for which of its orbitals are filled.", "By Löwdin's projections, B's p orbital along the axis of Vzz holds 0.56 electrons, and the two across it 0.65 each on average. These counts move charge from anions to cations, so they compare only between sites with like neighbours, and to about 0.03 electron. In our tests an imbalance of under 0.2 electron followed the gradient poorly.", "At Cd, O1 and O2, a coarser mesh of k-points may change the gradient by up to a quarter, or by 0.04 × 10²¹ V/m² where it is small.", "The remaining notes are on the crystal's structure and ground state.", "r²SCAN puts ytterbium's filled 4f states too high, which often closes a gap. In that functional the crystal's electrons nearly fill whole bands, so the real one may well be a semiconductor.", "Spin–orbit coupling takes the ground state's density of states at the Fermi level from 0.38 to 0.23 per eV per atom."]}, "run_times": {"this_property": ["r²SCAN single point with electric field gradients, 2 runs (11 atoms): 18 s (720 k-points) and 39 s (1,617 k-points) on 16 vCPUs (Intel Xeon).", "r²SCAN single point (11 atoms, 720 k-points): 22 s on 16 vCPUs (Intel Xeon).", "Together these used 21 vCPU-minutes."]}}